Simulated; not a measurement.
{"material": "amorphous SiO₂/largely crystalline HfO₂ with an oxide layer of U, at 10.9×10¹⁴ cations/cm²", "family": "thinner and thicker dipole layers between amorphous silica and largely crystalline hafnia", "design": {"dopant": "U", "codopant": null, "share": 50, "cations": 12}, "added_cations_1e14_per_cm2": {"U": 10.88}, "method": "Learned potentials made this structure. NEP89 quenched the two films, and PET-MAD relaxed them, and then, with every mass set to 25 u, melted the middle of the stack at 5000 K, held it at 3200 K for 4.5 ps, cooled it to 1400 K in 9 ps and then to 100 K, and relaxed it. r²SCAN at 500 eV (PAW, Γ point, dipole correction) then relaxed it for up to 12 steps, towards 0.12 eV/Å. Atoms tagged 0 stayed where the potentials put them, and those tagged 2 moved as one body. The undoped stacks' and crystalline oxides' values were calculated beforehand in the DFT code, with the same PAW files. A threshold shift is the vacuum step of a blank, which is the same stack with a layer of HfO₂, less this stack's. The blank's layer has as many cations as this one. What HSE06 adds to the blank is taken from a blank with eight. No cell was tested for whether bonds still join the silica to the hafnia.", "check_against_measurements": "At this dose the method failed its check. With La, Al and Y, mean shifts from the blank were 0.37 V off, where predicting no shift gives 0.29, though the three came out in the measured order. From the stack with no layer, which wasn't the check's zero, they were 0.20 V off. The measured values were interpolated or scaled from other doses, and the other elements and quantities are unchecked at this one. No measured shift was compared for U.", "limits": "There is no silicon channel, gate metal or fixed charge, and the layer was put at the interface by hand. The potentials have no explicit long-range electrostatics. PET-MAD's energies favour large dipoles more than r²SCAN's do, so it probably exaggerates differences between layers. The slab's free faces can set its gap. The melt's height is fixed by an assumed volume for each oxide, which the added thickness mostly repeats.", "note": "This is one small glass. Its step scatters from glass to glass by 0.6 to 1.2 V, depending on the layer, so only the mean of many is a prediction. A state's shares are as the DFT code divides it among the atoms, and another division would give other shares.", "zero_of_the_shifts": "The blank only adds HfO₂ to HfO₂, which should shift nothing, yet its vacuum step lies 0.41 ± 0.05 V from that of the stack with no layer, for an unknown cause. So the zero of these shifts is unsure by about that much, and those from the blank were mostly more negative than the measured ones. This layer's mean shift is negative from the blank and positive from the stack with no layer, so the calculation doesn't show which way it moves a threshold.", "threshold_shift_of_all_cells_V": {"mean": -0.301, "standard_error": 0.068, "cells": 117, "mean_from_the_stack_with_no_layer": 0.096}, "r2SCAN": {"vacuum_step_hafnia_less_silica_eV": -2.738, "slab_gap_eV": 1.133, "highest_filled_state_shares": {"O": 0.76, "Si": 0.01, "Hf": 0.0, "U": 0.23}, "lowest_empty_state_shares": {"O": 0.11, "Si": 0.0, "Hf": 0.01, "U": 0.88}, "threshold_shift_V": 1.481, "largest_force_left_eV_per_angstrom": 0.106, "dopants": {"U": {"effective_coordination_number": 4.02, "oxygen_bond_angstrom": 1.979, "share_of_its_oxygens_on_Si": 0.09, "share_of_its_oxygens_on_Hf": 0.47}}, "Si_O_Si_bridges": 46, "oxygens_on_one_Si": 4, "O_O_bonds": 0}, "HSE06_on_that_structure": {"vacuum_step_hafnia_less_silica_eV": -2.949, "slab_gap_eV": 2.502}, "structure_from_the_learned_potentials": {"cell_angstrom": [10.5, 10.5, 33.0], "elements": "O Si Si O O Si Si O O Si O O Si O O O O O Si O O O O O O O O O Si O O Si O O O Si Si O O O Si O O O Si O O Si O O Si Si Si O Si O O O O Si O O Si Si Si O Si Si O O O O Hf Hf O Hf Hf O O O Hf Hf O O O O O O O O O O Hf O O O Hf Hf Hf O O O O O O Hf O Hf O O O O O O O O O Hf Hf Hf O O O Hf O O O Hf O O Hf Hf Hf O O Hf O O Hf O O Hf O Hf O U U O U U O O U O O O O O U U O O U U O O O O O O O O O U U O O O O O O O U O O O O O O O O O", "tags": "100010111110100100110000101010101110111100001000010111000110101000100110121112112212122212122221121221112221121211222221211111121211212222111122111111111111111111111111111111111111111111111111", "positions_angstrom": [[10.252, 10.384, 10.275], [2.773, 7.508, 6.256], [5.548, 6.995, 7.06], [3.584, 1.217, 8.001], [2.55, 2.155, 10.288], [3.217, 6.475, 8.767], [10.461, 5.063, 10.756], [2.886, 3.386, 12.704], [3.434, 10.321, 10.358], [5.247, 0.654, 13.406], [8.271, 2.575, 9.343], [2.497, 7.604, 7.856], [2.756, 10.05, 11.841], [8.548, 8.969, 6.098], [0.393, 4.509, 6.835], [9.96, 8.976, 12.802], [6.854, 7.806, 7.572], [10.115, 5.268, 9.198], [3.701, 1.264, 9.612], [5.083, 2.24, 13.25], [9.142, 8.653, 8.669], [6.147, 5.694, 6.299], [2.276, 0.732, 5.869], [8.913, 0.657, 7.635], [1.258, 4.163, 10.879], [10.33, 0.14, 5.491], [4.546, 7.125, 13.615], [8.212, 4.478, 7.542], [10.309, 10.282, 11.936], [4.796, 1.503, 5.719], [9.133, 4.333, 11.315], [2.027, 4.667, 6.789], [2.891, 6.681, 10.32], [9.103, 0.799, 12.259], [5.105, 2.054, 9.939], [0.05, 9.358, 9.089], [5.317, 3.685, 9.735], [1.361, 0.292, 12.202], [6.493, 0.085, 12.54], [2.34, 8.435, 12.065], [6.69, 4.342, 6.999], [7.545, 0.778, 5.375], [4.416, 7.71, 6.104], [2.776, 3.269, 6.379], [7.612, 0.841, 11.639], [5.593, 3.934, 8.142], [2.401, 5.958, 5.821], [9.656, 5.201, 7.65], [9.346, 6.672, 7.039], [7.337, 2.419, 11.761], [8.824, 0.057, 6.103], [2.695, 3.538, 11.122], [1.615, 7.428, 10.968], [1.0, 8.301, 9.805], [1.202, 10.078, 6.196], [2.55, 5.073, 8.277], [4.798, 6.534, 8.421], [0.416, 6.462, 11.45], [6.492, 5.398, 19.931], [6.364, 1.635, 6.132], [6.624, 4.383, 10.387], [6.475, 1.238, 7.714], [7.922, 3.461, 10.698], [3.366, 1.736, 6.486], [7.773, 1.135, 8.698], [0.888, 9.844, 7.787], [3.868, 3.086, 13.972], [8.456, 7.984, 7.364], [6.737, 3.186, 5.887], [3.166, 2.035, 15.009], [7.482, 0.292, 10.074], [1.851, 8.677, 5.603], [4.664, 3.358, 23.424], [4.58, 2.268, 27.199], [0.677, 6.957, 22.714], [8.539, 2.362, 18.986], [1.155, 8.694, 23.504], [2.829, 1.12, 27.623], [1.218, 4.598, 21.847], [4.217, 6.482, 18.969], [2.827, 10.185, 26.096], [6.333, 10.184, 26.094], [8.865, 4.227, 18.302], [4.58, 3.521, 25.617], [0.186, 1.92, 18.186], [6.332, 8.811, 27.564], [9.83, 8.81, 27.575], [8.091, 8.773, 25.613], [2.89, 7.45, 23.724], [2.828, 6.372, 27.625], [6.231, 9.94, 23.912], [4.58, 0.796, 25.808], [9.828, 4.93, 26.1], [8.079, 6.049, 25.805], [6.331, 1.119, 27.622], [4.527, 1.978, 21.715], [7.913, 8.69, 23.503], [4.58, 7.518, 27.196], [2.804, 6.056, 22.264], [1.072, 8.772, 25.613], [8.082, 3.523, 25.616], [9.804, 9.562, 23.897], [6.378, 4.706, 23.955], [2.094, 6.783, 16.801], [1.079, 0.8, 25.807], [2.826, 4.932, 26.103], [4.578, 6.046, 25.81], [1.239, 3.473, 23.525], [9.874, 10.461, 19.932], [6.331, 3.56, 27.57], [2.998, 2.24, 23.687], [8.082, 0.799, 25.804], [2.843, 9.999, 23.961], [6.598, 7.831, 20.779], [1.079, 3.521, 25.62], [2.826, 8.812, 27.564], [6.33, 6.371, 27.623], [8.082, 2.266, 27.198], [6.33, 4.933, 26.099], [9.85, 5.74, 21.798], [4.581, 8.771, 25.613], [2.828, 4.747, 23.954], [4.404, 7.293, 21.711], [10.337, 10.289, 17.835], [6.39, 2.181, 23.362], [3.348, 9.281, 15.338], [7.738, 1.771, 20.848], [8.081, 7.518, 27.195], [1.226, 9.875, 21.921], [9.826, 3.558, 27.574], [8.033, 3.455, 23.515], [2.768, 0.788, 22.208], [1.076, 7.52, 27.197], [8.028, 4.62, 21.908], [9.827, 6.367, 27.625], [9.83, 10.18, 26.098], [9.83, 1.115, 27.625], [1.077, 6.047, 25.809], [4.548, 8.592, 23.451], [2.159, 1.333, 20.235], [3.979, 4.104, 17.409], [6.41, 6.044, 22.084], [2.83, 3.561, 27.575], [1.079, 2.266, 27.202], [1.237, 4.688, 18.551], [5.852, 6.02, 15.141], [7.133, 10.126, 16.203], [7.073, 5.171, 14.191], [1.923, 6.968, 18.596], [2.778, 7.409, 14.402], [4.43, 4.428, 14.655], [4.581, 6.886, 16.127], [5.177, 4.461, 18.718], [10.013, 2.602, 20.495], [0.982, 1.802, 22.518], [3.99, 4.3, 10.433], [8.397, 0.735, 17.782], [9.286, 6.539, 16.574], [8.292, 6.107, 18.277], [6.189, 0.738, 21.692], [9.122, 1.757, 23.246], [6.201, 7.415, 23.596], [9.395, 7.875, 14.758], [5.15, 8.334, 19.673], [9.877, 4.471, 23.885], [9.68, 6.307, 19.947], [1.481, 0.062, 16.795], [2.009, 6.903, 20.484], [4.396, 9.906, 21.882], [0.592, 8.506, 18.487], [7.406, 7.784, 18.288], [4.626, 4.859, 22.095], [9.422, 9.254, 16.273], [1.677, 2.947, 19.234], [3.436, 0.391, 16.395], [6.561, 5.33, 17.19], [6.512, 2.895, 18.748], [8.07, 0.446, 14.939], [7.236, 8.118, 15.156], [5.983, 10.338, 19.949], [9.28, 6.464, 13.683], [2.038, 5.904, 13.722], [9.802, 0.792, 21.646], [3.574, 8.944, 18.874], [8.441, 7.017, 22.563], [1.019, 8.14, 14.912], [7.955, 9.995, 21.964], [3.294, 3.79, 19.976], [3.526, 1.602, 17.768], [5.747, 9.668, 17.357], [3.904, 10.362, 12.917], [5.386, 0.391, 15.018]]}, "structure_after_r2SCAN": {"cell_angstrom": [10.5, 10.5, 33.0], "elements": "O Si Si O O Si Si O O Si O O Si O O O O O Si O O O O O O O O O Si O O Si O O O Si Si O O O Si O O O Si O O Si O O Si Si Si O Si O O O O Si O O Si Si Si O Si Si O O O O Hf Hf O Hf Hf O O O Hf Hf O O O O O O O O O O Hf O O O Hf Hf Hf O O O O O O Hf O Hf O O O O O O O O O Hf Hf Hf O O O Hf O O O Hf O O Hf Hf Hf O O Hf O O Hf O O Hf O Hf O U U O U U O O U O O O O O U U O O U U O O O O O O O O O U U O O O O O O O U O O O O O O O O O", "tags": "100010111110100100110000101010101110111100001000010111000110101000100110121112112212122212122221121221112221121211222221211111121211212222111122111111111111111111111111111111111111111111111111", "positions_angstrom": [[10.301, 10.426, 10.25], [2.773, 7.508, 6.256], [5.548, 6.995, 7.06], [3.584, 1.217, 8.001], [2.555, 2.138, 10.271], [3.217, 6.475, 8.767], [10.466, 5.04, 10.746], [2.894, 3.262, 12.708], [3.514, 10.327, 10.373], [5.329, 0.54, 13.344], [8.266, 2.569, 9.345], [2.497, 7.604, 7.856], [2.82, 10.02, 11.823], [8.548, 8.969, 6.098], [0.393, 4.509, 6.835], [10.104, 8.888, 12.696], [6.854, 7.806, 7.572], [10.115, 5.268, 9.198], [3.725, 1.266, 9.601], [5.13, 2.111, 13.125], [9.142, 8.653, 8.669], [6.147, 5.694, 6.299], [2.276, 0.732, 5.869], [8.913, 0.657, 7.635], [1.261, 4.139, 10.912], [10.33, 0.14, 5.491], [4.866, 7.081, 13.402], [8.212, 4.478, 7.542], [10.39, 10.258, 11.891], [4.796, 1.503, 5.719], [9.145, 4.304, 11.314], [2.027, 4.667, 6.789], [2.894, 6.66, 10.318], [9.15, 0.703, 12.277], [5.128, 2.044, 9.939], [0.05, 9.358, 9.089], [5.32, 3.676, 9.732], [1.433, 0.268, 12.195], [6.553, -0.023, 12.467], [2.412, 8.416, 12.028], [6.69, 4.342, 6.999], [7.545, 0.778, 5.375], [4.416, 7.71, 6.104], [2.776, 3.269, 6.379], [7.679, 0.778, 11.613], [5.593, 3.934, 8.142], [2.401, 5.958, 5.821], [9.656, 5.201, 7.65], [9.346, 6.672, 7.039], [7.41, 2.353, 11.775], [8.824, 0.057, 6.103], [2.697, 3.504, 11.126], [1.622, 7.407, 10.965], [1.009, 8.32, 9.832], [1.202, 10.078, 6.196], [2.55, 5.073, 8.277], [4.798, 6.534, 8.421], [0.419, 6.444, 11.424], [6.767, 5.322, 19.732], [6.364, 1.635, 6.132], [6.62, 4.34, 10.43], [6.475, 1.238, 7.714], [7.93, 3.431, 10.711], [3.366, 1.736, 6.486], [7.773, 1.135, 8.698], [0.888, 9.844, 7.787], [3.979, 2.996, 13.883], [8.456, 7.984, 7.364], [6.737, 3.186, 5.887], [3.408, 1.963, 15.035], [7.53, 0.257, 10.054], [1.851, 8.677, 5.603], [4.918, 3.302, 23.21], [4.836, 2.181, 27.004], [0.95, 6.854, 22.51], [8.754, 2.228, 18.787], [1.408, 8.594, 23.305], [3.084, 1.032, 27.428], [1.473, 4.473, 21.638], [4.489, 6.447, 18.735], [3.082, 10.098, 25.9], [6.588, 10.097, 25.898], [9.087, 4.107, 18.142], [4.835, 3.434, 25.422], [0.369, 1.86, 18.026], [6.587, 8.724, 27.368], [10.086, 8.723, 27.38], [8.346, 8.686, 25.417], [3.151, 7.356, 23.517], [3.083, 6.285, 27.429], [6.498, 9.863, 23.705], [4.835, 0.709, 25.613], [10.083, 4.843, 25.904], [8.335, 5.962, 25.609], [6.586, 1.032, 27.427], [4.794, 1.907, 21.512], [8.183, 8.596, 23.299], [4.835, 7.431, 27.0], [3.062, 5.976, 22.038], [1.327, 8.685, 25.417], [8.338, 3.436, 25.42], [10.064, 9.462, 23.702], [6.633, 4.629, 23.756], [2.323, 6.66, 16.594], [1.334, 0.713, 25.611], [3.082, 4.845, 25.907], [4.834, 5.959, 25.614], [1.495, 3.399, 23.339], [10.025, 10.451, 19.702], [6.587, 3.473, 27.375], [3.258, 2.181, 23.466], [8.337, 0.712, 25.608], [3.081, 9.907, 23.766], [6.85, 7.775, 20.571], [1.334, 3.434, 25.424], [3.081, 8.725, 27.368], [6.585, 6.284, 27.427], [8.337, 2.179, 27.002], [6.585, 4.846, 25.904], [10.112, 5.637, 21.597], [4.836, 8.684, 25.417], [3.089, 4.671, 23.75], [4.636, 7.242, 21.478], [10.58, 10.192, 17.628], [6.622, 2.112, 23.182], [3.622, 9.183, 15.436], [7.95, 1.728, 20.681], [8.337, 7.431, 27.0], [1.464, 9.765, 21.707], [10.081, 3.471, 27.378], [8.289, 3.369, 23.322], [3.021, 0.71, 22.027], [1.332, 7.432, 27.001], [8.286, 4.528, 21.709], [10.082, 6.28, 27.429], [10.085, 10.093, 25.902], [10.085, 1.028, 27.429], [1.333, 5.96, 25.613], [4.799, 8.5, 23.25], [2.29, 1.293, 20.181], [4.231, 4.058, 17.214], [6.687, 5.956, 21.852], [3.085, 3.474, 27.38], [1.334, 2.178, 27.006], [1.425, 4.619, 18.341], [6.087, 5.893, 14.88], [7.321, 9.913, 16.072], [7.286, 4.98, 13.967], [2.164, 6.817, 18.376], [3.104, 7.418, 14.204], [4.607, 4.352, 14.47], [4.833, 6.782, 15.886], [5.432, 4.347, 18.528], [10.26, 2.521, 20.372], [1.179, 1.627, 22.529], [3.993, 4.274, 10.456], [8.584, 0.628, 17.56], [9.65, 6.442, 16.492], [8.534, 5.997, 18.086], [6.459, 0.65, 21.555], [9.284, 1.649, 23.042], [6.455, 7.342, 23.362], [9.697, 7.772, 14.623], [5.413, 8.265, 19.437], [10.129, 4.379, 23.695], [9.932, 6.217, 19.77], [1.69, 0.06, 16.579], [2.252, 6.752, 20.26], [4.653, 9.851, 21.712], [0.932, 8.47, 18.291], [7.642, 7.697, 18.057], [4.892, 4.791, 21.872], [9.63, 9.135, 16.18], [1.882, 2.877, 19.043], [3.68, 0.334, 16.393], [6.788, 5.207, 17.039], [6.745, 2.764, 18.522], [8.244, 0.182, 14.769], [7.502, 7.958, 15.033], [6.251, 10.281, 19.81], [9.595, 6.274, 13.684], [2.386, 5.985, 13.366], [10.094, 0.703, 21.462], [3.788, 8.886, 18.748], [8.707, 6.926, 22.368], [1.28, 8.071, 14.717], [8.23, 9.9, 21.763], [3.492, 3.736, 19.749], [3.601, 1.561, 17.804], [5.886, 9.606, 17.295], [3.957, 10.223, 12.961], [5.589, 0.309, 14.953]]}, "run_times": ["melt and quench of 2 cells with the learned potential PET-MAD, 64 runs (192 atoms): 3,184 to 7,906 s each on 4 vCPUs (AMD EPYC, Intel Xeon).", "r²SCAN relaxation, 128 runs (192 atoms): 1,016 to 10,690 s each on 16 vCPUs (AMD EPYC, Intel Xeon).", "HSE06 single point, 4 runs (192 atoms): 844 to 1,442 s each on 16 vCPUs (AMD EPYC)."]}